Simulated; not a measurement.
{"formula": "NdCuOTe", "space_group": "P4/nmm", "property": "relaxed structure and formation energy", "method": {"name": "r²SCAN", "program": "our DFT code", "known_error": "On compounds of trivalent lanthanides with 4f in the core in our tests, it missed measured volumes by 1.5% and five formation enthalpies by 0.1 eV per atom on average. Its competing phases and elements may have used any of our builds. Put on one zero, their energies agreed within 0.13 meV per atom in nine of ten, but about one magnetic run in fifty ended in another state."}, "notes": ["The values with spin–orbit coupling rest on a further run, with no atom moved. All the others leave it out. In our tests on six compounds, our DFT code and VASP differed by 0.01 eV per atom on average in the coupling's effect on the formation energy.", "The hull is built from a list of measured and predicted phases of these elements, in the same method. Most of those were relaxed by a learned potential and then loosely by DFT, which in a few left the potential's cell as it was.", "The formation energy is relative to double hcp Nd, fcc Cu, O₂ molecules and trigonal Te.", "Our list of phases has no other structure of this formula, so none was compared.", "Nd is calculated as trivalent, with its 4f electrons held in the core, so their moment and levels are left out. Its PAW file is pslibrary's, regenerated with an added f projector that was set by agreement with VASP.", "Holding 4f in the core leaves false steps in formation energy from one lanthanide to the next. In our tests against measurement, and relative to La₂O₃, the sesquioxides in plain r²SCAN are bound too weakly by 0.4 eV for each Pr, 0.25 for Nd and 0.1 for Sm, and too strongly by up to 0.1 for Tb to Er and 0.2 for Tm. Gd's and Lu's, with 4f in the valence, are 0.15 and 0.2 too weak on that scale. The steps are smaller in alloys. The energy above the hull mostly cancels these steps. A frozen 4f shell overstates the lanthanides' contraction. In our r²SCAN tests against measured cells, insulators' volumes were typically 2% too large with Pr or Nd and 1 to 2% too small with Dy to Tm, against 0.5% too large with Y, La or Lu.", "r²SCAN puts Cu's and Ag's filled d levels too high, so such a compound's gap is typically 0.6 to 1.1 eV too narrow, and can close.", "With spin–orbit coupling a gap in r²SCAN is usually too narrow, so it needn't be nearer the real one than the gap without.", "Its values with spin–orbit coupling are our DFT code's without it, plus the changes that VASP finds in r²SCAN, since our DFT code can't add it with our PAW files that hold 4f electrons in the core."], "caution": "Some of these results are doubtful; see the notes after them.", "values": {"formation_energy_eV_per_atom": -1.988, "energy_above_hull_meV_per_atom": 23, "band_gap_eV": 1.69, "gap_is_direct": false, "least_direct_gap_eV": 2.05, "density_g_per_cm3": 7.35, "volume_Å3_per_atom": 19.85, "magnetic_order_without_4f_moments": "none", "formation_energy_with_spin_orbit_eV_per_atom": -1.977, "band_gap_with_spin_orbit_eV": 1.47, "least_direct_gap_with_spin_orbit_eV": 1.86, "dimensions_of_bonding": 3, "is_polar": false, "nearest_neighbours_Å": {"Nd–O": 2.36, "Cu–Te": 2.65}, "neighbours": {"Nd": "4 O at 2.36 Å and 4 Te at 3.46 Å [NdO₄Te₄ square antiprism; 1 more Te at 4.18 Å]", "Cu": "4 Te at 2.65 Å and 4 Cu at 2.91 Å [CuTe₄ tetrahedron, angles 102 to 113°]", "O": "4 Nd at 2.36 Å", "Te": "4 Cu at 2.65 Å and 4 Nd at 3.46 Å"}, "shortest_distances_of_other_pairs_Å": {"Nd–Nd": 3.71}, "lowest_mixture_of_other_formulas": [{"formula": "Nd2O2Te", "space_group": "I4/mmm", "share_of_atoms": 0.625, "formation_energy_eV_per_atom": -3.173, "structure_is_from": "the Materials Project"}, {"formula": "Cu7Te4", "space_group": "P-3m1", "share_of_atoms": 0.344, "formation_energy_eV_per_atom": -0.081, "structure_is_from": "OQMD"}, {"formula": "Cu", "share_of_atoms": 0.031}], "energy_above_that_mixture_meV_per_atom": 23}, "structure": {"origin_choice": 2, "cell": {"a": 4.111, "c": 9.396}, "sites": [["Nd", "2c", 0.25, 0.25, 0.3771], ["Cu", "2a", 0.75, 0.25, 0], ["O", "2b", 0.75, 0.25, 0.5], ["Te", "2c", 0.25, 0.25, 0.8223]], "relaxed_in": "r²SCAN", "before_relaxation": {"source": "a calculated one from the Materials Project", "space_group": "P4/nmm", "origin_choice": 2, "cell": {"a": 4.123, "c": 9.408}, "sites": [["Nd", "2c", 0.25, 0.25, 0.3767], ["Cu", "2a", 0.75, 0.25, 0], ["O", "2b", 0.75, 0.25, 0.5], ["Te", "2c", 0.25, 0.25, 0.8205]]}}, "measured": ["The measured band gap is 2.26 eV, at 293 K, by optical absorption, on a single crystal, taken here to be of the form with space group P4/nmm (Liu et al., Journal of Solid State Chemistry, 2007). The calculation holds the 4f electrons of Nd in the core, and so leaves out their levels, which may set a measured gap.", "A measured gap includes the effects of vibrations and of spin–orbit coupling, which usually narrow it, and an optical one is lower again by the exciton's binding. Where the gap is indirect, a value that isn't said to be direct or indirect may be the lowest direct gap."], "notes_on_the_results": {"notes": ["A learned potential took the relaxation's first steps, and DFT finished it. Its relaxation looked for no distortion of lower symmetry, except any that an order of spins or orbitals brings. A separate calculation of its harmonic phonons, in the same method, gave an imaginary mode. That may mean that the crystal would distort at 0 K. These values are for the structure as given.", "Through its 4 O and 4 Te, Nd shares faces with 4 Nd, edges with 4 Nd and 4 Cu, and corners with 4 Nd and 8 Cu. Through its 4 Te, Cu shares edges with 4 Nd and 4 Cu, and corners with 8 Nd and 4 Cu (Cu–Te–Cu 102°).", "The relaxed crystal is itself among the listed phases, one from the Materials Project, and the Materials Project or the COD lists a sample in its space group.", "No moments survive from a start with parallel spins.", "The band gap is indirect, from Γ to a point near k = (0.39, 0.39, 0.05). The least direct gap lies at Γ. Here k is in the reciprocal axes of the conventional cell.", "In VASP's r²SCAN, the gap with spin–orbit coupling is 1.46 eV, against 1.68 eV without it. Its band edges weren't searched for again with spin–orbit coupling, so its gap with that may be too wide."]}, "run_times": {"relaxation_and_ground_state": ["Our DFT code, r²SCAN single point, 2 runs (8 atoms): 8 s (256 k-points) and 10 s (64 k-points, spin-polarised) on 4 vCPUs (AMD EPYC).", "Our DFT code, r²SCAN relaxation (8 atoms, 64 k-points, 5 steps): 10 s on 4 vCPUs (AMD EPYC).", "Our DFT code, r²SCAN single point with band energies, 4 runs (8 atoms, 64 k-points): from 7 s (bands at 22 k-points) to 23 s (bands at 59 k-points) on 4 vCPUs, summing to 45 s."]}}